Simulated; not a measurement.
{"formula": "Ta2N3", "space_group": "Pnma", "property": "shifts of the vibrations at Γ with pressure", "method": {"name": "harmonic modes at Γ, from force constants by perturbation theory in r²SCAN, in cells with 2% less and more volume, with the shape and atoms relaxed", "program": "The DFT code, with our own scripts for the modes and their slopes", "known_error": "In our only test on a metal, Sb, the slope was nearly twice the measured one, while in 14 insulators without moments, half of 62 measured slopes, all under 10 cm⁻¹ per GPa, were met within 0.4."}, "notes": ["A Grüneisen parameter is −d ln ν/d ln V, and a slope is that times the frequency over the bulk modulus, both at zero pressure and 0 K.", "In our tests, two codes' Grüneisen parameters differed by up to 0.15 for lines above 170 cm⁻¹, and mostly by up to 0.4 for those from 90 to 150, and none under 90 was compared. For a line near 90 cm⁻¹ that pressure softens fast, they were −5.9 and −4.4.", "In our tests on 20 non-magnetic metals in r²SCAN, 1.5 times the k-points along each axis changed the highest line's Grüneisen parameter by 3% or less in 18, and by 10 and 14% in the other two.", "The k-points can move a metal's low modes far: in our tests a denser mesh raised one by half in one metal, and made a large imaginary one real in another.", "Wavevectors q are in the reciprocal axes of the conventional cell.", "The values leave out spin–orbit coupling."], "caution": "Some of these results are doubtful; see the notes after them.", "structure": {"cell": {"a": 8.19, "b": 2.981, "c": 8.148}, "sites": [["Ta", "4c", 0.021, 0.25, 0.1869], ["Ta", "4c", 0.1938, 0.25, 0.5051], ["N", "4c", 0.121, 0.25, 0.9515], ["N", "4c", 0.2802, 0.25, 0.1998], ["N", "4c", 0.4535, 0.25, 0.8747]], "relaxed_in": "r²SCAN", "starting_structure": "a calculated one from the Materials Cloud three-dimensional crystals database, as copied in the data set Massive Atomic Diversity"}, "values": {"highest_mode_slope_cm-1_per_GPa": 3.1, "highest_mode_gruneisen_parameter": 1.36, "least_gruneisen_parameter_of_modes_from_50_cm-1": 1.2, "modes": [{"frequency_cm-1": 70, "symmetry": "B2g", "allowed_in": "Raman", "gruneisen_parameter": 5.9, "slope_cm-1_per_GPa": 1.2, "kinetic_energy_and_motion": "Ta 96%"}, {"frequency_cm-1": 71, "symmetry": "B3u", "allowed_in": "infrared", "gruneisen_parameter": 7.9, "slope_cm-1_per_GPa": 1.6, "kinetic_energy_and_motion": "Ta 93%"}, {"frequency_cm-1": 105, "symmetry": "Au", "allowed_in": "neither Raman nor infrared", "gruneisen_parameter": 2.1, "slope_cm-1_per_GPa": 0.6, "kinetic_energy_and_motion": "Ta 97%"}, {"frequency_cm-1": 120, "symmetry": "B3g", "allowed_in": "Raman", "gruneisen_parameter": 1.9, "slope_cm-1_per_GPa": 0.7, "kinetic_energy_and_motion": "Ta 98%"}, {"frequency_cm-1": 120, "symmetry": "B1g", "allowed_in": "Raman", "gruneisen_parameter": 2.7, "slope_cm-1_per_GPa": 0.9, "kinetic_energy_and_motion": "Ta 98%"}, {"frequency_cm-1": 127, "symmetry": "Au", "allowed_in": "neither Raman nor infrared", "gruneisen_parameter": 2.1, "slope_cm-1_per_GPa": 0.8, "kinetic_energy_and_motion": "Ta 97%"}, {"frequency_cm-1": 132, "symmetry": "B3g", "allowed_in": "Raman", "gruneisen_parameter": 2.1, "slope_cm-1_per_GPa": 0.8, "kinetic_energy_and_motion": "Ta 98%"}, {"frequency_cm-1": 134, "symmetry": "B1u", "allowed_in": "infrared", "gruneisen_parameter": 2.0, "slope_cm-1_per_GPa": 0.8, "kinetic_energy_and_motion": "Ta 96%"}, {"frequency_cm-1": 136, "symmetry": "Ag", "allowed_in": "Raman", "gruneisen_parameter": 1.9, "slope_cm-1_per_GPa": 0.7, "kinetic_energy_and_motion": "Ta 96%"}, {"frequency_cm-1": 138, "symmetry": "B1g", "allowed_in": "Raman", "gruneisen_parameter": 1.7, "slope_cm-1_per_GPa": 0.7, "kinetic_energy_and_motion": "Ta 99%"}, {"frequency_cm-1": 146, "symmetry": "B2u", "allowed_in": "infrared", "gruneisen_parameter": 2.2, "slope_cm-1_per_GPa": 0.9, "kinetic_energy_and_motion": "Ta 100%"}, {"frequency_cm-1": 158, "symmetry": "Ag", "allowed_in": "Raman", "gruneisen_parameter": 1.6, "slope_cm-1_per_GPa": 0.7, "kinetic_energy_and_motion": "Ta 98%"}, {"frequency_cm-1": 164, "symmetry": "Ag", "allowed_in": "Raman", "gruneisen_parameter": 1.4, "slope_cm-1_per_GPa": 0.7, "kinetic_energy_and_motion": "Ta 98%"}, {"frequency_cm-1": 170, "symmetry": "B2g", "allowed_in": "Raman", "gruneisen_parameter": 2.05, "slope_cm-1_per_GPa": 1.0, "kinetic_energy_and_motion": "Ta 98%"}, {"frequency_cm-1": 183, "symmetry": "B1u", "allowed_in": "infrared", "gruneisen_parameter": 2.38, "slope_cm-1_per_GPa": 1.3, "kinetic_energy_and_motion": "Ta 98%"}, {"frequency_cm-1": 186, "symmetry": "B3u", "allowed_in": "infrared", "gruneisen_parameter": 1.95, "slope_cm-1_per_GPa": 1.0, "kinetic_energy_and_motion": "Ta 96%"}, {"frequency_cm-1": 200, "symmetry": "B2g", "allowed_in": "Raman", "gruneisen_parameter": 1.72, "slope_cm-1_per_GPa": 1.0, "kinetic_energy_and_motion": "Ta 99%"}, {"frequency_cm-1": 206, "symmetry": "B3u", "allowed_in": "infrared", "gruneisen_parameter": 1.83, "slope_cm-1_per_GPa": 1.1, "kinetic_energy_and_motion": "Ta 98%"}, {"frequency_cm-1": 221, "symmetry": "B1u", "allowed_in": "infrared", "gruneisen_parameter": 1.77, "slope_cm-1_per_GPa": 1.1, "kinetic_energy_and_motion": "Ta 98%"}, {"frequency_cm-1": 227, "symmetry": "B2g", "allowed_in": "Raman", "gruneisen_parameter": 1.97, "slope_cm-1_per_GPa": 1.3, "kinetic_energy_and_motion": "Ta 96%"}, {"frequency_cm-1": 246, "symmetry": "Ag", "allowed_in": "Raman", "gruneisen_parameter": 1.71, "slope_cm-1_per_GPa": 1.2, "kinetic_energy_and_motion": "Ta 96%"}, {"frequency_cm-1": 375, "symmetry": "B3u", "allowed_in": "infrared", "gruneisen_parameter": 2.06, "slope_cm-1_per_GPa": 2.2, "kinetic_energy_and_motion": "N 92%; stretches Ta–N"}, {"frequency_cm-1": 404, "symmetry": "Au", "allowed_in": "neither Raman nor infrared", "gruneisen_parameter": 2.33, "slope_cm-1_per_GPa": 2.7, "kinetic_energy_and_motion": "N 98%; stretches Ta–N"}, {"frequency_cm-1": 405, "symmetry": "Ag", "allowed_in": "Raman", "gruneisen_parameter": 1.83, "slope_cm-1_per_GPa": 2.1, "kinetic_energy_and_motion": "N 97%; stretches Ta–N"}, {"frequency_cm-1": 407, "symmetry": "B1u", "allowed_in": "infrared", "gruneisen_parameter": 2.37, "slope_cm-1_per_GPa": 2.8, "kinetic_energy_and_motion": "N 92%; stretches Ta–N"}, {"frequency_cm-1": 417, "symmetry": "B1g", "allowed_in": "Raman", "gruneisen_parameter": 1.61, "slope_cm-1_per_GPa": 1.9, "kinetic_energy_and_motion": "N 99%"}, {"frequency_cm-1": 435, "symmetry": "B2u", "allowed_in": "infrared", "gruneisen_parameter": 1.9, "slope_cm-1_per_GPa": 2.4, "kinetic_energy_and_motion": "N 91%; stretches Ta–N"}, {"frequency_cm-1": 465, "symmetry": "B3g", "allowed_in": "Raman", "gruneisen_parameter": 1.2, "slope_cm-1_per_GPa": 1.6, "kinetic_energy_and_motion": "N 98%"}, {"frequency_cm-1": 474, "symmetry": "Ag", "allowed_in": "Raman", "gruneisen_parameter": 2.11, "slope_cm-1_per_GPa": 2.9, "kinetic_energy_and_motion": "N 93%; stretches Ta–N"}, {"frequency_cm-1": 483, "symmetry": "B2u", "allowed_in": "infrared", "gruneisen_parameter": 2.42, "slope_cm-1_per_GPa": 3.4, "kinetic_energy_and_motion": "N 100%; stretches Ta–N"}, {"frequency_cm-1": 487, "symmetry": "B2g", "allowed_in": "Raman", "gruneisen_parameter": 1.44, "slope_cm-1_per_GPa": 2.0, "kinetic_energy_and_motion": "N 95%"}, {"frequency_cm-1": 499, "symmetry": "B1u", "allowed_in": "infrared", "gruneisen_parameter": 1.56, "slope_cm-1_per_GPa": 2.2, "kinetic_energy_and_motion": "N 98%; stretches Ta–N"}, {"frequency_cm-1": 501, "symmetry": "B3u", "allowed_in": "infrared", "gruneisen_parameter": 2.37, "slope_cm-1_per_GPa": 3.4, "kinetic_energy_and_motion": "N 96%; stretches Ta–N"}, {"frequency_cm-1": 519, "symmetry": "Au", "allowed_in": "neither Raman nor infrared", "gruneisen_parameter": 1.74, "slope_cm-1_per_GPa": 2.6, "kinetic_energy_and_motion": "N 98%; stretches Ta–N"}, {"frequency_cm-1": 520, "symmetry": "B3u", "allowed_in": "infrared", "gruneisen_parameter": 1.83, "slope_cm-1_per_GPa": 2.7, "kinetic_energy_and_motion": "N 93%; stretches Ta–N"}, {"frequency_cm-1": 543, "symmetry": "B1u", "allowed_in": "infrared", "gruneisen_parameter": 2.16, "slope_cm-1_per_GPa": 3.4, "kinetic_energy_and_motion": "N 96%; stretches Ta–N"}, {"frequency_cm-1": 552, "symmetry": "B2g", "allowed_in": "Raman", "gruneisen_parameter": 1.82, "slope_cm-1_per_GPa": 2.9, "kinetic_energy_and_motion": "N 100%; stretches Ta–N"}, {"frequency_cm-1": 553, "symmetry": "B3g", "allowed_in": "Raman", "gruneisen_parameter": 2.11, "slope_cm-1_per_GPa": 3.4, "kinetic_energy_and_motion": "N 100%; stretches Ta–N"}, {"frequency_cm-1": 571, "symmetry": "Au", "allowed_in": "neither Raman nor infrared", "gruneisen_parameter": 1.88, "slope_cm-1_per_GPa": 3.1, "kinetic_energy_and_motion": "N 98%; stretches Ta–N"}, {"frequency_cm-1": 573, "symmetry": "B1g", "allowed_in": "Raman", "gruneisen_parameter": 1.91, "slope_cm-1_per_GPa": 3.1, "kinetic_energy_and_motion": "N 99%; stretches Ta–N"}, {"frequency_cm-1": 576, "symmetry": "B2u", "allowed_in": "infrared", "gruneisen_parameter": 1.68, "slope_cm-1_per_GPa": 2.8, "kinetic_energy_and_motion": "N 99%; stretches Ta–N"}, {"frequency_cm-1": 582, "symmetry": "B1u", "allowed_in": "infrared", "gruneisen_parameter": 1.64, "slope_cm-1_per_GPa": 2.7, "kinetic_energy_and_motion": "N 97%; stretches Ta–N"}, {"frequency_cm-1": 616, "symmetry": "Ag", "allowed_in": "Raman", "gruneisen_parameter": 1.61, "slope_cm-1_per_GPa": 2.9, "kinetic_energy_and_motion": "N 99%; stretches Ta–N"}, {"frequency_cm-1": 625, "symmetry": "B3g", "allowed_in": "Raman", "gruneisen_parameter": 1.75, "slope_cm-1_per_GPa": 3.1, "kinetic_energy_and_motion": "N 99%; stretches Ta–N"}, {"frequency_cm-1": 632, "symmetry": "B2g", "allowed_in": "Raman", "gruneisen_parameter": 1.43, "slope_cm-1_per_GPa": 2.6, "kinetic_energy_and_motion": "N 98%; stretches Ta–N"}, {"frequency_cm-1": 637, "symmetry": "B2g", "allowed_in": "Raman", "gruneisen_parameter": 1.54, "slope_cm-1_per_GPa": 2.8, "kinetic_energy_and_motion": "N 99%; stretches Ta–N"}, {"frequency_cm-1": 640, "symmetry": "B1g", "allowed_in": "Raman", "gruneisen_parameter": 1.68, "slope_cm-1_per_GPa": 3.1, "kinetic_energy_and_motion": "N 99%; stretches Ta–N"}, {"frequency_cm-1": 647, "symmetry": "B3u", "allowed_in": "infrared", "gruneisen_parameter": 1.72, "slope_cm-1_per_GPa": 3.2, "kinetic_energy_and_motion": "N 98%; stretches Ta–N"}, {"frequency_cm-1": 649, "symmetry": "Ag", "allowed_in": "Raman", "gruneisen_parameter": 1.42, "slope_cm-1_per_GPa": 2.7, "kinetic_energy_and_motion": "N 100%; stretches Ta–N"}, {"frequency_cm-1": 661, "symmetry": "B1u", "allowed_in": "infrared", "gruneisen_parameter": 1.45, "slope_cm-1_per_GPa": 2.8, "kinetic_energy_and_motion": "N 99%; stretches Ta–N"}, {"frequency_cm-1": 664, "symmetry": "B3u", "allowed_in": "infrared", "gruneisen_parameter": 1.47, "slope_cm-1_per_GPa": 2.8, "kinetic_energy_and_motion": "N 98%; stretches Ta–N"}, {"frequency_cm-1": 665, "symmetry": "B2g", "allowed_in": "Raman", "gruneisen_parameter": 1.75, "slope_cm-1_per_GPa": 3.4, "kinetic_energy_and_motion": "N 99%; stretches Ta–N"}, {"frequency_cm-1": 683, "symmetry": "Ag", "allowed_in": "Raman", "gruneisen_parameter": 1.24, "slope_cm-1_per_GPa": 2.4, "kinetic_energy_and_motion": "N 100%; stretches Ta–N"}, {"frequency_cm-1": 697, "symmetry": "B3u", "allowed_in": "infrared", "gruneisen_parameter": 1.31, "slope_cm-1_per_GPa": 2.6, "kinetic_energy_and_motion": "N 99%; stretches Ta–N"}, {"frequency_cm-1": 743, "symmetry": "B2g", "allowed_in": "Raman", "gruneisen_parameter": 1.26, "slope_cm-1_per_GPa": 2.7, "kinetic_energy_and_motion": "N 99%; stretches Ta–N"}, {"frequency_cm-1": 756, "symmetry": "Ag", "allowed_in": "Raman", "gruneisen_parameter": 1.32, "slope_cm-1_per_GPa": 2.9, "kinetic_energy_and_motion": "N 100%; stretches Ta–N"}, {"frequency_cm-1": 794, "symmetry": "B1u", "allowed_in": "infrared", "gruneisen_parameter": 1.36, "slope_cm-1_per_GPa": 3.1, "kinetic_energy_and_motion": "N 99%; stretches Ta–N"}], "bulk_modulus_GPa": 347, "percent_change_of_axes_for_1_percent_of_volume": {"a": 0.27, "b": 0.3, "c": 0.43}}, "measured": ["Measured: bulk modulus 319 GPa (powder, experimental bulk modulus from cited work)."], "ground_state": {"method": "r²SCAN", "program": "dft", "energy_above_hull_meV_per_atom": 55, "magnetic_order": "none"}, "notes_on_the_results": {"notes": ["If it's really a metal, free electrons largely hide the infrared lines.", "Its harmonic spectrum, by frozen waves, has a mode of 117i cm⁻¹ at q = (0, 1/2, 0), so the crystal may distort at 0 K, and all of this is for the undistorted structure."]}, "run_times": {"this_property": ["r²SCAN relaxation in a fixed cell, 6 runs (20 atoms, 450 k-points): from 21 s (3 steps) to 33 s (4 steps) on 16 vCPUs (AMD EPYC), summing to 2.5 min.", "r²SCAN DFPT Γ-point phonons with their ground state, 3 runs (20 atoms, 450 k-points): 27 to 32 min each on 16 vCPUs (AMD EPYC), summing to 90 min.", "Together these used 25 vCPU-hours."]}}